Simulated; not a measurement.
{"formula": "Hf5Sn2", "space_group": "Cmcm", "property": "electric field gradients and quadrupole couplings", "method": {"name": "r²SCAN", "program": "dft", "known_error": "In our tests on 74 crystals, 83 quadrupole couplings of various elements lay typically 10% from the measured ones, and within 25% four times in five, though small ones can be far off."}, "notes": ["The gradients are for atoms at rest. Vzz is the tensor's principal value of largest size. A coupling is the size of eQVzz/h, for the isotope's tabulated quadrupole moment Q (Stone, IAEA, INDC(NDS)-0833, 2021). A site's number counts its element's sites in the structure's order.", "Spin–orbit coupling is left out, which can move the gradients at and beside Hf and Sn. In our tests it moved some heavy elements' by next to nothing, and Bi's in Bi₂Se₃ by over half."], "caution": "Some of these results are doubtful; see the notes after them.", "structure": {"cell": {"a": 4.19, "b": 35.942, "c": 4.166}, "sites": [["Hf", "4c", 0, 0.0309, 0.25], ["Hf", "4c", 0, 0.2498, 0.25], ["Hf", "4c", 0, 0.4673, 0.25], ["Hf", "4c", 0, 0.6088, 0.25], ["Hf", "4c", 0, 0.8239, 0.25], ["Sn", "4c", 0, 0.6894, 0.25], ["Sn", "4c", 0, 0.9054, 0.25]], "relaxed_in": "r²SCAN", "starting_structure": "a calculated one from the Alexandria database"}, "values": {"sites": {"Hf1": {"Vzz_1e21_V_per_m2": -11.2, "asymmetry": 0.13, "Vzz_axis": "along b", "isotope": "177Hf", "quadrupole_coupling_size_MHz": 911, "highest_NQR_line_MHz": 195}, "Hf2": {"Vzz_1e21_V_per_m2": -2.29, "asymmetry": 0.37, "Vzz_axis": "along b", "isotope": "177Hf", "quadrupole_coupling_size_MHz": 187, "highest_NQR_line_MHz": 39.5}, "Hf3": {"Vzz_1e21_V_per_m2": -9.58, "asymmetry": 0.23, "Vzz_axis": "along b", "isotope": "177Hf", "quadrupole_coupling_size_MHz": 780, "highest_NQR_line_MHz": 166}, "Hf4": {"Vzz_1e21_V_per_m2": -20.1, "asymmetry": 0.04, "Vzz_axis": "along b (towards a neighbouring Sn)", "isotope": "177Hf", "quadrupole_coupling_size_MHz": 1635, "highest_NQR_line_MHz": 350}, "Hf5": {"Vzz_1e21_V_per_m2": -21.5, "asymmetry": 0.03, "Vzz_axis": "along b (towards a neighbouring Sn)", "isotope": "177Hf", "quadrupole_coupling_size_MHz": 1754, "highest_NQR_line_MHz": 376}, "Sn1": {"Vzz_1e21_V_per_m2": -5.35, "asymmetry": 0.07}, "Sn2": {"Vzz_1e21_V_per_m2": -3.01, "asymmetry": 0.26}}}, "ground_state": {"method": "r²SCAN", "program": "dft", "energy_above_hull_meV_per_atom": 39, "magnetic_order": "none"}, "notes_on_the_results": {"notes": ["At Hf2, a coarser mesh of k-points changes the gradient by 5%.", "At Sn1 and Sn2, a coarser mesh of k-points may change the gradient by up to a quarter, or by 0.04 × 10²¹ V/m² where it is small."]}, "run_times": {"this_property": ["r²SCAN single point with electric field gradients, 2 runs (14 atoms): 48 s (675 k-points) and 52 s (288 k-points) on 16 vCPUs (Intel Xeon)."]}}